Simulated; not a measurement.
{"formula": "BN", "space_group": "P6_3/mmc", "property": "band gap under pressure", "method": {"name": "r²SCAN+rVV10, from cells of slightly less and more volume with the shape and atoms relaxed, at 0 K", "program": "dft", "known_error": "In our tests of r²SCAN on nine mostly stiff crystals without moments, the gap's dE/d ln V was on average 1.0 eV from the measured one and its dE/dP 7 meV per GPa, though a soft crystal's error per GPa can be many times that."}, "notes": ["Its molecules, chains or layers are only weakly bound to one another, so the modulus, and any slope per GPa, is rough.", "The remaining notes are on the crystal's structure and ground state.", "A crystal with this formula and space group has been made, but this one began from another, predicted structure, and needn't have the same arrangement of atoms.", "The gap in r²SCAN+rVV10 is typically 20 to 30% too narrow, by our tests."], "structure": {"cell": {"a": 2.5, "c": 6.587}, "sites": [["B", "2b", 0, 0, 0.25], ["N", "2c", "1/3", "2/3", 0.25]], "relaxed_in": "r²SCAN+rVV10", "starting_structure": "a calculated one from the Alexandria database"}, "values": {"gap_slope_with_pressure_meV_per_GPa": -145, "gap_slope_with_log_volume_eV": 5.0, "least_direct_gap_slope_with_log_volume_eV": 4.5, "hydrostatic_bulk_modulus_GPa": 34.6}, "measured": ["Measured: bulk modulus 36.5 GPa (hexagonal (graphite-like), 300 K).", "Measured: bulk modulus 36.5 GPa (hexagonal).", "Measured: pressure slope of the gap -36 meV/GPa (for the indirect gap, from the optical absorption edge)."], "ground_state": {"method": "r²SCAN+rVV10", "program": "dft", "energy_above_hull_meV_per_atom": 0, "band_gap_eV": 4.11, "magnetic_order": "none"}, "notes_on_the_results": {"notes": ["With 2% less and more volume (steps of 0.02 in ln V), and the shape and atoms relaxed, the pressure changes by +0.77 and −0.62 GPa, which is a bulk modulus of 34.6 GPa. Each 1% of volume changes a by 0.03% and c by 0.93%.", "The r²SCAN+rVV10 gap changes by −102 meV when squeezed and by +97 meV when stretched, so dE/d ln V is 5.00 eV and dE/dP is −144.5 meV per GPa.", "The least direct gap changes by −92 meV when squeezed and by +88 meV when stretched, so its dE/d ln V is 4.50 eV and its dE/dP is −130.3 meV per GPa."]}, "run_times": {"this_property": ["r²SCAN+rVV10 relaxation in a fixed cell, 5 runs (4 atoms, 1,350 k-points, 1 step): 4 to 5 s each on 4 vCPUs (AMD EPYC), summing to 23 s.", "r²SCAN+rVV10 single point with band energies, 3 runs (4 atoms, 324 k-points, bands at 75 k-points): 3 to 4 s each on 4 vCPUs (AMD EPYC), summing to 11 s.", "Together these used 2.3 vCPU-minutes."]}}